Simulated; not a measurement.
{"formula": "AgC4N3", "space_group": "Ima2", "property": "orbital make-up of the electronic states", "method": {"name": "r²SCAN+rVV10, with Löwdin's projections of the states", "program": "our DFT code", "known_error": "In our tests on 61 crystals, our DFT code and VASP agreed within 0.05 eV on a centre and 1 point on a share nine times in ten, but another choice of orbitals often changes a share by 10 to 60% of itself, and typically moves a centre by 0.1 eV, or by 0.3 for an early metal's d and 0.7 for a metal's p."}, "notes": ["Our DFT code projects the states on free atoms' orbitals, made orthogonal by Löwdin's method, and our own script averages over energy, so counts and shares are approximate.", "A shell's centre is the mean energy of the middle 80% of its filled states, over all its element's atoms, and its marks are the means around their 10% and 90% points. Its count includes its share of the bonds, so a formally empty shell has one too.", "Energies are from the valence-band top, and states are counted down to −12 eV. A shell may have gaps between its marks, so its centre is a mean and needn't be a level. Weight in a distant band can pull a mark far out, and the centre too.", "The shares of the highest filled and the lowest empty state are means over any states that are degenerate with them. Those within 0.3 eV can differ, since a flatter band nearby can outweigh that state.", "The rest of the states lies in shells that aren't named, such as most elements' outer s, or in no orbital, as between the atoms. Most metals' empty p shells aren't projected on, so their neighbours' counts and shares take in part of that weight.", "The remaining notes are on the crystal's structure and ground state.", "The gap in r²SCAN+rVV10 is typically 20 to 30% too narrow, by our tests."], "caution": "Some of these results are doubtful; see the notes after them.", "values": {"filled_shells": {"Ag 4d": {"electrons_per_atom": 9.8, "centre_eV": -1.81, "lower_mark_eV": -4.4, "upper_mark_eV": -0.8}, "C 2p": {"electrons_per_atom": 2.5, "centre_eV": -5.85, "lower_mark_eV": -10.4, "upper_mark_eV": -1.8}, "N 2p": {"electrons_per_atom": 3.6, "centre_eV": -4.41, "lower_mark_eV": -6.3, "upper_mark_eV": -1.3}}, "shares_within_0.3_eV_of_the_valence_band_top_percent": {"N 2p": 43, "C 2p": 31, "Ag 4d": 23, "the rest": 3}, "shares_within_0.3_eV_of_the_conduction_band_bottom_percent": {"C 2p": 41, "N 2p": 41, "Ag 4d": 1, "the rest": 17}, "shares_of_the_highest_filled_state_percent": {"N 2p": 45, "C 2p": 34, "Ag 4d": 19, "the rest": 2}, "shares_of_the_lowest_empty_state_percent": {"C 2p": 41, "N 2p": 37, "Ag 4d": 1, "the rest": 20}}, "structure": {"cell": {"a": 7.872, "b": 9.461, "c": 6.375}, "sites": [["Ag", "4b", 0.25, 0.1395, 0], ["C", "4b", 0.25, 0.5525, 0.0734], ["C", "4b", 0.25, 0.6247, 0.8824], ["C", "8c", 0.0955, 0.6599, 0.789], ["N", "4b", 0.25, 0.0053, 0.7337], ["N", "8c", 0.0355, 0.1892, 0.2169]], "relaxed_in": "r²SCAN+rVV10", "starting_structure": "a calculated one from the Materials Project"}, "ground_state": {"method": "r²SCAN+rVV10", "program": "our DFT code", "energy_above_hull_meV_per_atom": 525, "magnetic_order": "none"}, "notes_on_the_results": {"notes": ["What a shell has below the lowest energy that is counted, as in the 2s bands of N, O and F, is left out, so its count can be short. That limit may run through a band here, so the marks and centres of C 2p may depend on it."]}, "run_times": {"this_property": ["Our DFT code, r²SCAN+rVV10 single point with density of states (16 atoms, 5×5×5 k-mesh, 11×11×11 k-mesh for the density of states): 34 s on 16 vCPUs (AMD EPYC)."]}}